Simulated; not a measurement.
{"formula": "C4H16Cl2CuN4O8", "space_group": "P-1", "property": "band gap and magnetic moments under pressure", "method": {"name": "r²SCAN+rVV10, from cells of slightly less and more volume with the shape and atoms relaxed, at 0 K", "program": "dft", "known_error": "In our tests of r²SCAN on nine mostly stiff crystals without moments, the gap's dE/d ln V was on average 1.0 eV from the measured one and its dE/dP 7 meV per GPa, though a soft crystal's error per GPa can be many times that, and those tests say nothing of a magnet's slopes."}, "notes": ["Its molecules, chains or layers are only weakly bound to one another, so the modulus, and any slope per GPa, is rough.", "The remaining notes are on the crystal's structure and ground state.", "Without a U, the gap in r²SCAN+rVV10 of a compound with moments on an open d shell can be several times too narrow.", "r²SCAN+rVV10 can choose the wrong magnetic order, or give one to a crystal that really has none."], "caution": "Some of these results are doubtful; see the notes after them.", "structure": {"cell": {"a": 5.561, "b": 7.616, "c": 7.812, "alpha": 74.18, "beta": 79.67, "gamma": 75.87}, "sites": [["N", "2i", 0.0999, 0.2478, 0.9034], ["N", "2i", 0.1107, 0.9546, 0.2444], ["H", "2i", -0.0372, 0.348, 0.9468], ["H", "2i", -0.0106, 0.0455, 0.31], ["H", "2i", 0.0879, 0.7416, 0.4869], ["H", "2i", 0.1378, 0.4309, 0.6439], ["H", "2i", 0.2602, 0.2521, 0.9465], ["H", "2i", 0.2701, 0.6693, 0.2983], ["H", "2i", 0.284, 0.9807, 0.2347], ["H", "2i", 0.2957, 0.1959, 0.6607], ["Cu", "1a", 0, 0, 0], ["C", "2i", 0.0992, 0.7602, 0.3426], ["C", "2i", 0.1251, 0.2862, 0.7061], ["O", "2i", 0.2535, 0.3486, 0.2543], ["O", "2i", 0.3461, 0.5751, 0.8432], ["O", "2i", 0.3927, 0.8419, 0.6097], ["O", "2i", 0.4362, 0.839, 0.9062], ["Cl", "2i", 0.4812, 0.7244, 0.775]], "relaxed_in": "r²SCAN+rVV10", "starting_structure": "a measured one from the Crystallography Open Database"}, "values": {"gap_slope_with_pressure_meV_per_GPa": 1.8, "gap_slope_with_log_volume_eV": -0.03, "least_direct_gap_slope_with_log_volume_eV": 1.15, "log_moment_slope_with_log_volume": null, "hydrostatic_bulk_modulus_GPa": 16.8}, "ground_state": {"method": "r²SCAN+rVV10", "program": "dft", "energy_above_hull_meV_per_atom": 600, "band_gap_eV": 1.77, "magnetic_order": "ferromagnetic", "kind_of_order_is_decided_in_this_method": false}, "notes_on_the_results": {"notes": ["With 2% less and more volume (steps of 0.02 in ln V), and the shape and atoms relaxed, in the same magnetic order, the pressure changes by +0.36 and −0.31 GPa, which is a bulk modulus of 16.8 GPa. Each 1% of volume changes a by 0.28%, b by 0.25% and c by 0.40%, and the angles too.", "The r²SCAN+rVV10 gap changes by +1 meV when squeezed and by 0 meV when stretched, so dE/d ln V is −0.03 eV and dE/dP is 1.8 meV per GPa.", "The least direct gap changes by −23 meV when squeezed and by +23 meV when stretched, so its dE/d ln V is 1.15 eV and its dE/dP is −68.9 meV per GPa.", "The moments are too weak for a slope, at 0.033 μB per atom. From the squeezed cell to the stretched one, the integral of the spin density's size is 0.033, 0.033 and 0.033 μB per atom.", "A slope of under 1 eV in the volume is within the method's error, so even its sign is unsure.", "The remaining notes are on the crystal's structure and ground state.", "Its volume ends 8% smaller than in the measured structure from which it began. The calculation leaves out thermal and zero-point expansion.", "The magnetic order is undecided, since the lowest states are too close to rank with confidence.", "The gap depends on the order: in r²SCAN+rVV10 and on the same k-points, another state, with opposed spins and no net moment, has a gap that is 0.05 eV wider."]}, "run_times": {"this_property": ["r²SCAN+rVV10 relaxation in a fixed cell, 11 runs (35 atoms, 140 k-points, spin-polarised): from 27 s (2 steps) to 4.0 min (8 steps) on 16 vCPUs, summing to 17 min.", "r²SCAN+rVV10 single point with band energies, 3 runs (35 atoms, 140 k-points, spin-polarised): from 19 s (bands at 40 k-points) to 26 s (bands at 86 k-points) on 16 vCPUs (AMD EPYC), summing to 67 s.", "Together these used 4.7 vCPU-hours."]}}